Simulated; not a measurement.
{"formula": "CsSrCl3", "space_group": "Pm-3m", "property": "effective masses", "method": {"name": "r²SCAN+rVV10 without spin–orbit coupling or phonons, as the bare bands' conductivity masses, averaged over each edge's carriers at 300 K", "program": "The DFT code and BoltzTraP2 26.3.1", "known_error": "In our tests against HSE06 with spin–orbit coupling, r²SCAN's mean masses were 8% off for the electrons of 12 semiconductors and 13% off for the holes of nine, which were mostly too light."}, "notes": ["The distance to the next band is the least at one k-point, among the states within 0.1 eV of the edge.", "Spin–orbit coupling splits a degenerate valence top, and in our tests on nine cubic crystals made the holes' density-of-states mass 1.8 times lighter.", "The remaining notes are on the crystal's structure and ground state.", "The gap of a halide in r²SCAN+rVV10 is typically 25 to 35% too narrow, by our tests."], "caution": "The crystal's structure or ground state is in some doubt; see the notes after the results.", "values": {"electron_mass_mₑ": 0.42, "electron_density_of_states_mass_mₑ": 0.42, "effective_density_of_conduction_states_at_300_K_per_cm3": 6.8e+18, "conduction_bottom_at": "Γ", "distance_to_the_next_conduction_band_eV": 0.7, "hole_mass_mₑ": 2.8, "hole_density_of_states_mass_mₑ": 10, "effective_density_of_valence_states_at_300_K_per_cm3": 7.9e+20, "valence_top_at": "R", "distance_to_the_next_valence_band_eV": 0.0}, "structure": {"cell": {"a": 5.624}, "sites": [["Cs", "1a", 0, 0, 0], ["Sr", "1b", 0.5, 0.5, 0.5], ["Cl", "3c", 0, 0.5, 0.5]], "relaxed_in": "r²SCAN+rVV10", "starting_structure": "a calculated one from the Materials Cloud three-dimensional crystals database, as copied in the data set Massive Atomic Diversity"}, "ground_state": {"method": "r²SCAN+rVV10", "program": "dft", "energy_above_hull_meV_per_atom": 36, "magnetic_order": "none"}, "notes_on_the_results": {"notes": ["Three bands meet at the valence top.", "The remaining notes are on the crystal's structure and ground state.", "Another structure of this formula, one from the Materials Project in space group Pnma, lies 17 meV per atom below the crystal."]}, "run_times": {"this_property": ["r²SCAN+rVV10 single point with band energies, 3 runs (5 atoms, 54 k-points): from 9 s (bands at 28 k-points) to 16 s (bands at 154 k-points) on 4 vCPUs (AMD EPYC), summing to 37 s.", "r²SCAN+rVV10 single point with band energies, 2 runs (5 atoms, 54 k-points, bands at 320 k-points): 6 to 11 s each on 16 vCPUs (AMD EPYC).", "BoltzTraP2, band interpolation and Boltzmann transport (5 atoms, 7 bands, 229 irreducible k-points): 6 s on 4 vCPUs (AMD EPYC).", "Together these used 7.4 vCPU-minutes."]}}